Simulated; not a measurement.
{"formula": "TiNI", "space_group": "Pmmn", "property": "a calculation that gave no result", "of": {"calculation": "the study of a defect in DD-RSH-CAM", "settings": {"put": "vacancy", "on": "N"}}, "method": {"name": "the study of a defect in DD-RSH-CAM, for the crystal as relaxed in r²SCAN+rVV10", "program": "dft"}, "caution": "The crystal's structure or ground state is in some doubt; see the notes after the results.", "structure": {"origin_choice": 2, "cell": {"a": 3.521, "b": 3.928, "c": 9.026}, "sites": [["Ti", "2a", 0.25, 0.25, 0.0777], ["N", "2b", 0.25, 0.75, 0.0342], ["I", "2b", 0.25, 0.75, 0.6796]], "relaxed_in": "r²SCAN+rVV10", "starting_structure": "a measured one from the Crystallography Open Database"}, "ground_state": {"method": "r²SCAN+rVV10", "program": "dft", "energy_above_hull_meV_per_atom": 0, "magnetic_order": "none"}, "notes_on_the_results": {"notes": ["In r²SCAN the crystal has almost no gap, so it has no permittivity from which to take a share of exact exchange.", "The remaining notes are on the crystal's structure and ground state.", "In r²SCAN+rVV10, a gap as narrow as this crystal's is often half the real one, or less."]}}